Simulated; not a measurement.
{"formula": "Sr2Pt(OH)8", "space_group": "P2_1/c", "property": "band gap under pressure", "method": {"name": "r²SCAN, from cells of slightly less and more volume with the shape and atoms relaxed, at 0 K", "program": "dft", "known_error": "In our tests of r²SCAN on nine mostly stiff crystals without moments, the gap's dE/d ln V was on average 1.0 eV from the measured one and its dE/dP 7 meV per GPa, though a soft crystal's error per GPa can be many times that."}, "notes": ["The slopes leave out spin–orbit coupling, which can change them.", "The remaining notes are on the crystal's structure and ground state.", "In our tests on compounds of Rh, Ir, Pd, Pt or Au with oxygen or a halogen, the gap in r²SCAN was typically 30 to 50% narrower than HSE06's, which may itself be too wide."], "caution": "Some of these results are doubtful; see the notes after them.", "values": {"gap_slope_with_pressure_meV_per_GPa": 6.3, "gap_slope_with_log_volume_eV": -0.37, "least_direct_gap_slope_with_log_volume_eV": -0.3, "hydrostatic_bulk_modulus_GPa": 59.3}, "structure": {"cell": {"a": 5.973, "b": 11.013, "c": 5.987, "beta": 113.07}, "sites": [["Sr", "4e", 0.2726, 0.1277, 0.6049], ["Pt", "2a", 0, 0, 0], ["O", "4e", 0.0173, 0.1691, 0.8747], ["O", "4e", 0.118, 0.5616, 0.2478], ["O", "4e", 0.3471, 0.0263, 0.2354], ["O", "4e", 0.4423, 0.7298, 0.4725], ["H", "4e", 0.1471, 0.6924, 0.734], ["H", "4e", 0.2398, 0.6253, 0.3354], ["H", "4e", 0.3643, 0.7396, 0.0751], ["H", "4e", 0.4106, 0.0872, 0.1586]], "relaxed_in": "r²SCAN", "starting_structure": "a calculated one from the Materials Project"}, "ground_state": {"method": "r²SCAN", "program": "dft", "energy_above_hull_meV_per_atom": 0, "band_gap_eV": 3.09, "band_gap_with_spin_orbit_eV": 3.07, "magnetic_order": "none"}, "notes_on_the_results": {"notes": ["With 2% less and more volume (steps of 0.02 in ln V), and the shape and atoms relaxed, the pressure changes by +1.24 and −1.13 GPa, which is a bulk modulus of 59.3 GPa. Each 1% of volume changes a by 0.36%, b by 0.33% and c by 0.37%, and the angles too.", "The r²SCAN gap changes by +8 meV when squeezed and by −7 meV when stretched, so dE/d ln V is −0.37 eV and dE/dP is 6.3 meV per GPa.", "The least direct gap changes by +6 meV when squeezed and by −6 meV when stretched, so its dE/d ln V is −0.30 eV and its dE/dP is 5.1 meV per GPa.", "A slope of under 1 eV in the volume is within the method's error, so even its sign is unsure."]}, "run_times": {"this_property": ["r²SCAN relaxation in a fixed cell, 7 runs (38 atoms, 126 k-points): from 18 s (2 steps) to 37 s (5 steps) on 16 vCPUs (AMD EPYC), summing to 3.5 min.", "r²SCAN single point with band energies, 3 runs (38 atoms): from 10 s (24 k-points, bands at 38 k-points) to 14 s (32 k-points, bands at 52 k-points) on 16 vCPUs (AMD EPYC), summing to 34 s.", "Together these used 66 vCPU-minutes."]}}